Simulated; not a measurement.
{"material": "anatase TiO₂ with 1 Zn for Ti and 1 W for Ti in 8 formula units, in the lowest arrangement found, stress-free", "wanted": "its permittivity, soft modes and gap, as a capacitor's dielectric", "series": ["anatase TiO₂ with 1 Zn for Ti in 8 formula units, made neutral, in the lowest arrangement found, stress-free: what makes it neutral changes", "anatase TiO₂ with 1 M for Ti and 1 W for Ti in 8 formula units, in the lowest arrangement found, stress-free: M changes", "anatase TiO₂ with n times 1 Zn for Ti and 1 W for Ti, in the lowest arrangement found, stress-free: the share changes"], "method": "Plane-wave PAW DFT in VASP 6.6.1 (a patched build, r10), at 0 K and without spin, in a neutral periodic cell, Ti₆ZnWO₁₆. It has a cutoff of 600 eV, mostly the GW potentials, a correction for Pulay stress, and 8 k-points, moved a quarter of a step off Γ. The learned potential PET-MAD relaxed all 3 distinct arrangements of the added and missing atoms. It then searched for distortions from 40 shaken starts, and PBEsol relaxed its lowest minimum. As the cell repeats, its added Zn and W atoms form endless sheets of sites under 4 Å apart. Each functional relaxed the atoms and the lattice itself, and went on downhill wherever a vibration at Γ was unstable, alone or with a strain, whose stiffness was taken from the learned potential. So only distortions with this cell's period were tried. Force constants are by central differences: along all 69 directions in PBEsol, and along the soft and polar ones (16 in r²SCAN+rVV10 and 18 in the LDA) in the others, with PBEsol's between the rest. Optical permittivities and Born charges are by perturbation theory, which VASP doesn't have for meta-GGAs. So each permittivity that is labelled r²SCAN+rVV10 has that functional's structure and forces, but PBEsol's optical part and Born charges on that structure. For fields of 1 MV/cm, the atoms are relaxed at fixed strain under the field's forces on their zero-field Born charges, with the symmetry that the field leaves. Gaps are on a finer mesh through Γ. A hybrid's is for the r²SCAN+rVV10 structure, as PBEsol's gap there plus the hybrid's change from it on a coarse mesh. The dielectric-dependent hybrid is PBE0 with its share of exact exchange set to 1 over PBEsol's mean optical permittivity there. In r²SCAN+rVV10 the force on an atom of Zn has a numerical ripple as it crosses the real-space grid. That was measured by sliding the whole crystal rigidly, at one k-point, and taken off the force constants, though some of it remains in the structure and in the values in a field. ", "definitions": "Permittivities are relative and at fixed strain, for one domain with classical ions at 0 K, and have no part from moving walls, hopping defects or carriers. a, b and c are the conventional axes of the ideal anatase structure, as this cell deforms them. Where it shears them, values along a, b and c are along the three perpendicular directions that lie nearest to them. A mean is a third of the trace. A numerical range is for every force constant being 0.1 eV/Å² stiffer or softer, and a permittivity is given as over a value where a direction that carries a dipole is too flat to resolve. The permittivity between two fields is the change in electric displacement over the change in field, each applied to the relaxed cell. An axis's soft mode is the lowest transverse vibration that gives at least a tenth of the ions' permittivity along it, or else the one that gives most. Where several give about a tenth, a slight change in the forces can change which that is. A negative frequency is an imaginary one. A polar distortion is one that allows a polarisation which the ions on their ideal sites wouldn't, and may be only a dopant's off-centring. Shifts are from the nearest ideal sites, less the anions' mean shift. Their polarisation has no part from the electrons, and includes that of the atoms that move around a dopant or vacancy, which isn't ferroelectricity. Space groups hold within 0.012 Å, and coordinations are Hoppe's effective ones. A cell's framework is the bonds of the cations on Ti's sites, up to 1.3 times each one's mean length. The cell counts as its phase while it keeps most of the ideal framework's bonds, gains few others, and keeps roughly its shape, so it may be tilted, distorted, or rebuilt around a dopant.", "known_errors": ["Against measurements, where the first method is judged by marks that were set beforehand. In these checks alone, a cell with any polar distortion counts as having a 1/ε of 0, since none of the measured crystals is ferroelectric.", "1/ε of rutile, anatase, SnO₂ and GeO₂ at room temperature, in r²SCAN+rVV10, PBEsol and the LDA: 7 values are off by a mean 27%, 31% and 21%, or with signs −23%, −31% and −19% (mark 20%). That misses.", "1/ε of rutile, titanates and BaZrO₃ under 50 K, in r²SCAN+rVV10, PBEsol and the LDA: 6 values are off by a mean 32%, 49% and 31%, or with signs −27%, −49% and −2.7% (mark 20%). That misses.", "1/ε between undoped oxides or their axes, in r²SCAN+rVV10, PBEsol and the LDA: 20 changes are off by 23%, 24% and 26% of their mean size (mark 50%); the sign is right in 20, 20 and 20 of 20 (mark 80%). That passes. Scored again afterwards, with each polar cell's own permittivity: 20 changes are off by 24%, 26% and 26% of their mean size; the sign is right in 20, 19 and 20 of 20.", "1/ε with doping or alloying, in rutile, perovskites and MgO, where Al in rutile has only a sign, in r²SCAN+rVV10, PBEsol and the LDA: 7 changes are off by 132%, 122% and 136% of their mean size (mark 50%); the sign is right in 8, 5 and 7 of 10 (mark 80%). That misses. Scored again afterwards, with each polar cell's own permittivity: 7 changes are off by 62%, 72% and 63% of their mean size; the sign is right in 8, 6 and 7 of 10.", "SrTiO₃'s permittivity between ±1 MV/cm at room temperature, from a fit that is probably extrapolated, and which of two directions in rutile a field lowers more, in r²SCAN+rVV10, PBEsol and the LDA: 1 value is off by 39%, 54% and 17%, or with signs 39%, 54% and 17% (mark 30%); the sign is right in 1, 1 and 1 of 1 (mark 100%). That misses.", "Undoped oxides' soft modes at room temperature, in r²SCAN+rVV10, PBEsol and the LDA: 11 values are off by a mean 17%, 27% and 15%, or with signs −14%, −27% and −9% (mark 15%). That misses.", "Undoped oxides' lattice constants at room temperature, in r²SCAN+rVV10, PBEsol and the LDA: 12 values are off by a mean 0.2%, 0.3% and 1.2%, or with signs −0.2%, −0.3% and −1.2% (mark 0.5%). That passes.", "Undoped oxides' optical permittivity, which for the first method is PBEsol's on its structure, in r²SCAN+rVV10, PBEsol and the LDA: 7 values are off by a mean 15%, 16% and 15%, or with signs 15%, 16% and 15% (mark 10%). That misses.", "Undoped oxides' gaps, mostly optical ones, in HSE06, the dielectric-dependent hybrid, r²SCAN+rVV10, PBEsol and the LDA: 18 values are off by a mean 8%, 6%, 29%, 42% and 40%, or with signs −2.6%, 3.0%, −29%, −42% and −40% (mark 10%); 11 changes are off by 38%, 20%, 38%, 48% and 43% of their mean size (mark 50%); the sign is right in 10, 11, 10, 9 and 10 of 11 (mark 80%). That passes.", "A ferroelectric cell's permittivity is that of one frozen domain. So a dopant or strain that makes it more polar can lower it here, and yet raise it at room temperature, by bringing the Curie point nearer. No such permittivity has a check against measurements.", "A finer k-mesh moved a soft mode's force constant by up to 0.1 eV/Å² in rutile, anatase and SrTiO₃, which is about 3% of a permittivity of 100, and 30% of one of 1,000. Equivalent axes can differ by as much. Four cases were repeated whole on finer meshes, which moved their gaps by under 1%.", "In the first 63 repeats in Quantum ESPRESSO, with other potentials, PBEsol's 1/ε differed by a median 3%. Soft crystals differed more: KTaO₃'s permittivity was about 330 here and 2,500 there, and BaO's 109 and 75.", "A doped cell is one arrangement, and not an average over them. So the arrangement, and the cell's shape, can decide the sign of a change, and of a trend with the share.", "The learned potential slightly favours polar forms. Of the first 135 cells that were searched again from another seed, two ended lower, by 1 and 4 meV per formula unit. "], "static_permittivity_along_a_b_c": {"r²SCAN+rVV10": [49.4, 49.4, 23.0], "PBEsol": [53.6, 53.6, 24.0], "LDA": [43.7, 43.7, 22.6]}, "mean_static_permittivity": {"r²SCAN+rVV10": 40.6, "PBEsol": 43.7, "LDA": 36.7}, "optical_permittivity_along_a_b_c": {"PBEsol on the r²SCAN+rVV10 structure": [6.52, 6.52, 5.92], "PBEsol": [6.5, 6.5, 5.92], "LDA": [6.56, 6.56, 5.93]}, "along b (the most polarisable axis in PBEsol)": {"static_permittivity's_numerical_range": {"r²SCAN+rVV10": [48.6, 50.2], "PBEsol": [52.6, 54.7], "LDA": [43.1, 44.4]}, "permittivity_between_fields_of_±1_MV_per_cm": {"r²SCAN+rVV10": 49.0, "PBEsol": 52.8, "LDA": 43.6}, "polarisation_gained_in_each_field_uC_per_cm2": {"r²SCAN+rVV10": [4.25, 4.25], "PBEsol": [4.58, 4.58], "LDA": [3.77, 3.77]}, "energy_stored_in_each_field_J_per_cm3": {"r²SCAN+rVV10": [2.11, 2.11], "PBEsol": [2.26, 2.26], "LDA": [1.88, 1.88]}}, "soft_mode_along_a_b_c_per_cm": {"r²SCAN+rVV10": [119, 119, 326], "PBEsol": [107, 107, 314], "LDA": [245, 245, 323]}, "its_share_of_the_ions'_permittivity": {"r²SCAN+rVV10": [0.11, 0.11, 0.55], "PBEsol": [0.13, 0.13, 0.49], "LDA": [0.5, 0.5, 0.36]}, "the_cell's_lowest_and_highest_optical_vibration_per_cm": {"PBEsol": [62, 842]}, "gap_eV": {"r²SCAN+rVV10": 2.56, "PBEsol": 2.17, "LDA": 2.16, "HSE06": 3.7, "dielectric-dependent hybrid": 3.59}, "dielectric-dependent_hybrid's_share_of_exact_exchange": 0.158, "space_group": {"r²SCAN+rVV10": "P-42m", "PBEsol": "P-42m", "LDA": "P-42m"}, "a_b_c_A": {"r²SCAN+rVV10": [3.78, 3.78, 9.697], "PBEsol": [3.774, 3.774, 9.746], "LDA": [3.744, 3.744, 9.664]}, "angles_deg": {"r²SCAN+rVV10": [90.0, 90.0, 90.0], "PBEsol": [90.0, 90.0, 90.0], "LDA": [90.0, 90.0, 90.0]}, "volume_per_formula_unit_A3": {"r²SCAN+rVV10": 34.64, "PBEsol": 34.71, "LDA": 33.86}, "mean_polar_shift_of_Ti_along_a_b_c_A": {"r²SCAN+rVV10": [0.0, 0.0, 0.0], "PBEsol": [0.0, 0.0, 0.0], "LDA": [0.0, 0.0, 0.0]}, "what_explains_them_in_r²SCAN+rVV10": {"by_element": {"Ti": {"mean_bond_A": 1.945, "shortest_bond_A": 1.866, "coordination": 5.9, "largest_shift_A": 0.08, "mean_PBEsol_born_charge_along_a_b_c_e": [6.61, 6.61, 5.47]}, "Zn": {"mean_bond_A": 2.048, "shortest_bond_A": 2.022, "coordination": 5.9, "largest_shift_A": 0.0, "mean_PBEsol_born_charge_along_a_b_c_e": [2.9, 2.9, 2.78]}, "W": {"mean_bond_A": 1.906, "shortest_bond_A": 1.875, "coordination": 5.8, "largest_shift_A": 0.0, "mean_PBEsol_born_charge_along_a_b_c_e": [6.35, 6.35, 7.28]}, "O": {"largest_shift_A": 0.1, "mean_PBEsol_born_charge_along_a_b_c_e": [-3.06, -3.06, -2.68]}}, "framework's_bonds": {"ideal": 48, "lost": 0, "new": 0}, "valence_edge": {"over_the_mean_potential_at_the_oxygen_cores_eV": 122.4, "elements'_shares": {"O": 0.96}}, "conduction_edge": {"over_the_mean_potential_at_the_oxygen_cores_eV": 124.96, "elements'_shares": {"Ti": 0.98}}}, "changes": {"from": "anatase TiO₂, stress-free", "1000 over the mean static permittivity": {"r²SCAN+rVV10": 3.6, "PBEsol": 3.6, "LDA": 4.9, "methods_agree_on_the_sign": "yes"}, "the permittivity between fields of ±1 MV/cm along the most polarisable axis": {"r²SCAN+rVV10": -8.3, "PBEsol": -9.8, "LDA": -9.5, "methods_agree_on_the_sign": "yes"}, "the gap, in eV": {"r²SCAN+rVV10": 0.01, "PBEsol": 0.03, "LDA": 0.05, "HSE06": 0.01, "dielectric-dependent hybrid": 0.09, "methods_agree_on_the_sign": "too close to tell"}}, "r²SCAN+rVV10_structure": {"cell_A": [[3.78, 3.78, 0.0], [3.78, -3.78, 0.0], [0.0, 0.0, -9.697]], "fractional_positions": {"Ti": "0.0000 0.5000 0.5000; 0.5000 0.0000 0.5000; 0.2421 0.2421 0.2559; 0.2421 0.7579 0.7441; 0.7579 0.2421 0.7441; 0.7579 0.7579 0.2559", "Zn": "0.0000 0.0000 0.0000", "W": "0.5000 0.5000 0.0000", "O": "0.0000 0.5000 0.2960; 0.0000 0.5000 0.7040; 0.0000 0.0000 0.7815; 0.5000 0.0000 0.2960; 0.2600 0.2600 0.0488; 0.2504 0.2504 0.4591; 0.5000 0.0000 0.7040; 0.0000 0.0000 0.2185; 0.2504 0.7496 0.5409; 0.2600 0.7400 0.9512; 0.5000 0.5000 0.7933; 0.7496 0.2504 0.5409; 0.7400 0.7400 0.0488; 0.7496 0.7496 0.4591; 0.7400 0.2600 0.9512; 0.5000 0.5000 0.2067"}}, "run_times": ["a search with the learned potential PET-MAD (24 atoms): 100 s on 16 vCPUs (AMD EPYC).", "PBEsol relaxation in VASP, 2 runs (24 atoms): 122 to 186 s each on 16 vCPUs (AMD EPYC).", "PBEsol forces on displaced atoms in VASP (24 atoms): 1,337 s on 16 vCPUs (AMD EPYC).", "r²SCAN+rVV10 relaxation in VASP (24 atoms): 782 s on 16 vCPUs (AMD EPYC).", "PBEsol permittivity and Born charges by perturbation theory in VASP, 2 runs (24 atoms): 793 to 869 s each on 16 vCPUs (AMD EPYC, Intel Xeon).", "r²SCAN+rVV10 forces on displaced atoms in VASP, 2 runs (24 atoms): 627 to 685 s each on 16 vCPUs (AMD EPYC).", "r²SCAN+rVV10 forces on a crystal that slides across the grid in VASP (24 atoms): 455 s on 16 vCPUs (Intel Xeon).", "r²SCAN+rVV10 relaxation under constant forces in VASP (24 atoms): 864 s on 16 vCPUs (AMD EPYC).", "r²SCAN+rVV10 levels on a fine mesh in VASP (24 atoms): 875 s on 16 vCPUs (AMD EPYC).", "PBEsol relaxation under constant forces in VASP (24 atoms): 207 s on 16 vCPUs (AMD EPYC).", "PBEsol levels on a fine mesh in VASP, 2 runs (24 atoms): 252 to 459 s each on 16 vCPUs (AMD EPYC).", "LDA relaxation in VASP (24 atoms): 375 s on 16 vCPUs (AMD EPYC).", "LDA forces on displaced atoms in VASP, 2 runs (24 atoms): 179 to 554 s each on 16 vCPUs (AMD EPYC).", "LDA permittivity and Born charges by perturbation theory in VASP (24 atoms): 1,028 s on 16 vCPUs (AMD EPYC).", "LDA relaxation under constant forces in VASP (24 atoms): 120 s on 16 vCPUs (Intel Xeon).", "LDA levels on a fine mesh in VASP (24 atoms): 417 s on 16 vCPUs (AMD EPYC).", "HSE06 single point in VASP (24 atoms): 910 s on 32 vCPUs (Intel Xeon).", "dielectric-dependent hybrid single point in VASP (24 atoms): 560 s on 32 vCPUs (AMD EPYC)."]}